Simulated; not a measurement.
{"formula": "CdAu2F8", "space_group": "P4/mcc", "property": "relaxed structure and formation energy", "method": {"name": "r²SCAN", "program": "our DFT code", "known_error": "On oxides and halides in our tests, it missed measured formation enthalpies by 0.07 eV per atom and volumes by 1% on average. Its competing phases and elements may have used any of our builds. Put on one zero, their energies agreed within 0.13 meV per atom in nine of ten, but about one magnetic run in fifty ended in another state."}, "notes": ["A learned potential took the relaxation's first steps, and DFT finished it. No distortion of lower symmetry was looked for, except any that an order of spins or orbitals brings, so the crystal may be unstable against one.", "The values with spin–orbit coupling rest on a further run, with no atom moved. All the others leave it out. In our tests on six compounds, our DFT code and VASP differed by 0.01 eV per atom on average in the coupling's effect on the formation energy.", "The hull is built from a list of measured and predicted phases of these elements, in the same method. Most of those were relaxed by a learned potential and then loosely by DFT, which in a few left the potential's cell as it was.", "In our tests the cohesive energies of 22 transition metals missed by 0.4 eV per atom on average, and a compound carries its elements' errors in proportion.", "The formation energy is relative to hcp Cd, fcc Au and F₂ molecules.", "In our tests on compounds of Rh, Ir, Pd, Pt or Au with oxygen or a halogen, the gap in r²SCAN was typically 30 to 50% narrower than HSE06's, which may itself be too wide.", "With spin–orbit coupling a gap in r²SCAN is usually too narrow, so it needn't be nearer the real one than the gap without."], "caution": "Some of these results are doubtful; see the notes after them.", "structure": {"cell": {"a": 5.755, "c": 10.317}, "sites": [["Cd", "2a", 0, 0, 0.25], ["Au", "4e", 0, 0.5, 0], ["F", "16n", 0.1468, 0.3073, 0.1302]], "relaxed_in": "r²SCAN", "before_relaxation": {"source": "a measured one from the Crystallography Open Database", "space_group": "P4/mcc", "cell": {"a": 5.75, "c": 10.348}, "sites": [["Cd", "2a", 0, 0, 0.25], ["Au", "4e", 0, 0.5, 0], ["F", "16n", 0.1445, 0.3078, 0.1285]]}}, "values": {"formation_energy_eV_per_atom": -1.583, "energy_above_hull_meV_per_atom": 0, "cohesive_energy_eV_per_atom": 2.94, "band_gap_eV": 2.35, "gap_is_direct": true, "least_direct_gap_eV": 2.35, "density_g_per_cm3": 6.4, "volume_Å3_per_atom": 15.53, "magnetic_order": "none", "formation_energy_with_spin_orbit_eV_per_atom": -1.603, "band_gap_with_spin_orbit_eV": 2.25, "least_direct_gap_with_spin_orbit_eV": 2.25, "dimensions_of_bonding": 3, "is_polar": false, "nearest_neighbours_Å": {"Au–F": 1.94, "Cd–F": 2.32}, "neighbours": {"Cd": "8 F at 2.32 Å [CdF₈ square antiprism]", "Au": "4 F at 1.94 Å [AuF₄ square]", "F": "1 Au at 1.94 Å and 1 Cd at 2.32 Å (Au–F–Cd 130°)"}, "shortest_distances_of_other_pairs_Å": {"Cd–Au": 3.86}, "lowest_mixture_of_other_formulas": [{"formula": "AuF3", "space_group": "P6_122", "share_of_atoms": 0.727, "formation_energy_eV_per_atom": -1.152, "structure_is_from": "the Materials Project"}, {"formula": "CdF2", "space_group": "Fm-3m", "share_of_atoms": 0.273, "formation_energy_eV_per_atom": -2.495, "structure_is_from": "the Materials Project"}], "energy_above_that_mixture_meV_per_atom": -64}, "measured": ["Measured at an unlisted temperature: a = 5.750 Å and c = 10.348 Å (Bialowons and Müller, Zeitschrift für anorganische und allgemeine Chemie, 1997; COD 1510373). The relaxed volume is 0.1% smaller. In the measured cell, the relaxed fractional coordinates put every atom within 0.03 Å of its measured place.", "Measured: volume 15.55 Å³/atom (diffraction)."], "notes_on_the_results": {"notes": ["Through its 8 F, Cd shares corners with 8 Au. Through its 4 F, Au shares corners with 4 Cd.", "Learned potentials relaxed some other structures of this formula and put them higher, and DFT didn't calculate them, so one may still be lower. The nearest is in space group P2_1/c, and is estimated to lie about 25 meV per atom higher.", "The relaxed crystal is itself among the listed phases, one from the Materials Project, and the Materials Project or the COD lists a sample in its space group.", "No moments survive from a start with parallel spins.", "The band gap is direct, at M."]}, "run_times": {"relaxation_and_ground_state": ["Our DFT code, r²SCAN single point, 3 runs (22 atoms): from 8 s (16 k-points) to 25 s (36 k-points, spin-polarised) on 4 vCPUs (AMD EPYC), summing to 57 s.", "Our DFT code, r²SCAN relaxation (22 atoms, 36 k-points, 7 steps): 22 s on 4 vCPUs (AMD EPYC).", "Our DFT code, r²SCAN single point with band energies (22 atoms, 36 k-points, bands at 42 k-points): 8 s on 16 vCPUs (AMD EPYC).", "Our DFT code, r²SCAN single point with band energies, 2 runs (22 atoms, 36 k-points): 10 s (bands at 6 k-points) and 20 s (bands at 17 k-points) on 4 vCPUs (AMD EPYC).", "Our DFT code, r²SCAN+SOC single point with band energies, 2 runs (22 atoms, 16 k-points): 14 s (with a search for the band edges over many further k-points) and 15 s (bands at 10 k-points) on 16 vCPUs (AMD EPYC).", "Together these used 17 vCPU-minutes."]}}